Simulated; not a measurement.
{"formula": "KVCl4", "space_group": "I4_1/amd", "property": "relaxed structure and formation energy", "method": {"name": "r²SCAN+U+rVV10 (U = 1 eV on V)", "program": "dft", "known_error": "On oxides and halides with a U in our tests, it missed measured formation enthalpies by 0.03 eV per atom and volumes by 2% on average. Its competing phases and elements may have used any of our builds. Put on one zero, their energies agreed within 0.13 meV per atom in nine of ten, but about one magnetic run in fifty ended in another state."}, "notes": ["A learned potential took the relaxation's first steps, and DFT finished it. No distortion of lower symmetry was looked for, except any that an order of spins or orbitals brings, so the crystal may be unstable against one.", "The hull is built from a list of measured and predicted phases of these elements, in the same method. Most of those were relaxed by a learned potential and then loosely by DFT, which in a few left the potential's cell as it was.", "The energies of the metals with a U, and of O₂, F₂ and Cl₂, each have a shift that is fitted to measured formation enthalpies.", "The formation energy is relative to bcc K, V's fitted energy and Cl₂'s fitted energy.", "Our list of phases has no other structure of this formula, so none was compared.", "In our tests on five chlorides and bromides, the gap in r²SCAN with a U was up to 1.5 eV too narrow.", "r²SCAN+U+rVV10 can choose the wrong magnetic order, or give one to a crystal that really has none."], "caution": "Some of these results are doubtful; see the notes after them.", "structure": {"origin_choice": 2, "cell": {"a": 9.652, "c": 8.15}, "sites": [["K", "4a", 0, 0.75, 0.125], ["V", "4b", 0, 0.25, 0.375], ["Cl", "16h", 0, 0.0664, 0.208]], "relaxed_in": "r²SCAN+U+rVV10 (U = 1 eV on V)", "before_relaxation": {"source": "a calculated one from the Alexandria database", "space_group": "I4_1/amd", "origin_choice": 2, "cell": {"a": 10.032, "c": 8.29}, "sites": [["K", "4a", 0, 0.75, 0.125], ["V", "4b", 0, 0.25, 0.375], ["Cl", "16h", 0, 0.0733, 0.2103]]}}, "values": {"formation_energy_eV_per_atom": -1.677, "energy_above_hull_meV_per_atom": 95, "band_gap_eV": 2.15, "gap_is_direct": true, "least_direct_gap_eV": 2.15, "density_g_per_cm3": 2.03, "volume_Å3_per_atom": 31.64, "magnetic_order": "ferromagnetic", "kind_of_order_is_decided_in_this_method": false, "net_moment_μB_per_formula_unit": 2.0, "dimensions_of_bonding": 3, "is_polar": false, "nearest_neighbours_Å": {"V–Cl": 2.23, "K–Cl": 3.13}, "neighbours": {"K": "8 Cl (4 at 3.13 and 4 at 3.24 Å) [distorted KCl₈ triangular dodecahedron]", "V": "4 Cl at 2.23 Å [VCl₄ tetrahedron, angles 105 to 112°]", "Cl": "1 V at 2.23 Å and 2 K at 3.13 and 3.24 Å"}, "lowest_mixture_of_other_formulas": [{"formula": "K3VCl6", "space_group": "P2_1/c", "share_of_atoms": 0.556, "formation_energy_eV_per_atom": -1.991, "structure_is_by_analogy": true}, {"formula": "VCl3", "space_group": "P-1", "share_of_atoms": 0.444, "formation_energy_eV_per_atom": -1.498, "structure_is_from": "the Materials Project"}], "energy_above_that_mixture_meV_per_atom": 95}, "notes_on_the_results": {"notes": ["The lowest orders that were compared lie within 1 meV per magnetic atom of each other, so in this method the crystal would order only below about 10 K, if at all, unless other pairs of spins couple more strongly.", "The magnetic order is undecided, since the lowest states are too close to rank with confidence.", "The gap depends on the order: in r²SCAN+U+rVV10 and on the same k-points, another state, with opposed spins and no net moment, has a gap that is 0.23 eV wider.", "Occupations of the d shells' natural orbitals, out of 1 for each spin, with U = 1 eV on V: V, majority 0.99 × 2, 0.24 × 2, 0.22 and minority 0.19 × 2, 0.17, 0.09 × 2.", "The electrons with a U may settle in several states, and this is the lowest that a search found in this cell.", "The band gap is direct, at Γ. Both edges of the gap belong to the majority spin. The conduction bands are as low at a point near k = (0.02, 0.02, 0.67), to within 0.01 eV. Here k is in the reciprocal axes of the conventional cell."]}, "run_times": {"relaxation_and_ground_state": ["The learned potential PET-OMat, first guess at the structure, which DFT may not use (12 atoms): 11 s on 4 vCPUs (AMD EPYC).", "r²SCAN+U+rVV10 single point, 7 runs (12 atoms): from 8 s (3×3×3 k-mesh, light settings) to 21 s (3×3×3 k-mesh, spin-polarised) on 4 vCPUs (Intel Xeon), summing to 1.8 min.", "r²SCAN+U+rVV10 single point, 5 runs (spin-polarised): from 7 s to 19 s (both of those: 12 atoms, 5×5×5 k-mesh) on 16 vCPUs (Intel Xeon), summing to 62 s.", "r²SCAN+U+rVV10 search for the lowest filling of the orbitals, 2 runs (12 atoms, 2×2×2 k-mesh, spin-polarised, light settings): 34 to 47 s each on 4 vCPUs (Intel Xeon).", "r²SCAN+U+rVV10 relaxation (12 atoms, 3×3×3 k-mesh, spin-polarised, 6 steps): 10 s on 16 vCPUs (Intel Xeon).", "r²SCAN+U+rVV10 single point with band energies, 3 runs (12 atoms, 5×5×5 k-mesh, spin-polarised): from 12 s (bands at 15 k-points) to 28 s (bands at 38 k-points) on 16 vCPUs (Intel Xeon), summing to 56 s.", "Together these used 48 vCPU-minutes."]}}